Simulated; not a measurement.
{"formula": "BiTa3(PO4)6", "space_group": "R3", "property": "Pockels effect", "method": {"name": "r²SCAN perturbation theory for χ⁽²⁾, the Raman tensors, the Born charges and the vibrations at Γ, in a clamped cell at 0 K and at low optical frequency", "program": "The DFT code, with our own scripts for combining those by Veithen, Gonze and Ghosez's formula", "known_error": "In our tests on ten bulk crystals with gaps over 1.5 eV in r²SCAN, a main entry was typically 16% from the measured one and 0.6 to 1.3 times it, but three or four times off against films of AlN and GaN, and other entries were rougher."}, "notes": ["r is in Voigt's notation, with x along a and z along c. Symmetry gives the entries that aren't listed, and all change sign in the inverted crystal.", "Each largest value is over all polarisations of the light and directions of the field. The field's sense, which isn't given, is the one that makes r positive, and its parts' signs follow that.", "A field E changes the refractive index n by −n³rE/2.", "Where a cation has a lone pair, as Pb, Bi and Sn can, r²SCAN can greatly overstate the polar distortion, as it did in PbTiO₃ and Sn₂P₂S₆.", "The tests that give the known error had no compound of Bi.", "The values leave out spin–orbit coupling.", "The remaining notes are on the crystal's structure and ground state.", "With spin–orbit coupling a gap in r²SCAN is usually too narrow, so it needn't be nearer the real one than the gap without."], "structure": {"cell": {"a": 8.741, "c": 22.483}, "sites": [["Bi", "3a", 0, 0, 0.0001], ["Ta", "3a", 0, 0, 0.2223], ["Ta", "3a", 0, 0, 0.5051], ["Ta", "3a", 0, 0, 0.7221], ["P", "9b", 0.0451, 0.6669, 0.7816], ["P", "9b", 0.0772, 0.3852, 0.2802], ["O", "9b", 0.0201, 0.1874, 0.2745], ["O", "9b", 0.0241, 0.82, 0.4611], ["O", "9b", 0.0597, 0.8491, 0.77], ["O", "9b", 0.0676, 0.834, 0.0629], ["O", "9b", 0.1586, 0.4093, 0.6146], ["O", "9b", 0.158, 0.6873, 0.8374], ["O", "9b", 0.1905, 0.4702, 0.2248], ["O", "9b", 0.1951, 0.4597, 0.3361]], "relaxed_in": "r²SCAN", "starting_structure": "a guess, made by putting other elements into another crystal's structure, and relaxing or resizing it with learned potentials"}, "values": {"largest_r_pm_per_V": 0.79, "largest_n3r_pm_per_V": 4.3, "largest_n3r_over_the_permittivity_along_the_field_pm_per_V": 0.44, "of_the_largest_r": {"light_polarised": "along c", "field": "along c", "electrons_part_pm_per_V": 0.41, "ions_part_pm_per_V": 0.38, "clamped_permittivity_along_the_field": 9.87, "vibrations_that_give_most": [{"frequency_cm-1": 337, "part_pm_per_V": 0.61, "kinetic_energy": "92% on O"}, {"frequency_cm-1": 155, "part_pm_per_V": -0.36, "kinetic_energy": "76% on O and 12% on Ta"}]}, "r_pm_per_V": {"r33": 0.79, "r11": 0.41, "r13": -0.37, "r41": 0.18, "r51": 0.12, "r22": -0.04}, "electrons_parts_pm_per_V": {"r33": 0.41, "r11": 0.27, "r13": -0.16, "r41": 0.0, "r51": -0.17, "r22": -0.17}, "ions_parts_pm_per_V": {"r33": 0.38, "r11": 0.14, "r13": -0.21, "r41": 0.18, "r51": 0.29, "r22": 0.14}, "refractive_indices_for_light_polarised": {"across c": 1.785, "along c": 1.757}}, "ground_state": {"method": "r²SCAN", "program": "dft", "energy_above_hull_meV_per_atom": 0, "magnetic_order": "none"}, "notes_on_the_results": {"notes": ["The electrons' response keeps r²SCAN's own gap, which is about 3.6 eV on its k-mesh, though a mesh can miss the band edges. The cell is clamped, as above its acoustic resonances, so the part that a piezoelectric strain adds is left out.", "The product n³r is largest for about the same light and field as r.", "The ratio of n³r to the clamped permittivity along the field is largest for about the same light and field as r.", "The remaining notes are on the crystal's structure and ground state.", "Without spin–orbit coupling, a wide gap in r²SCAN of an oxide of Bi is typically within about 10% of the measured edge of absorption."]}, "run_times": {"this_property": ["r²SCAN DFPT Raman tensors and χ⁽²⁾ with their ground state (34 atoms, 2×2×2 k-mesh, further k-points of its own for the field's response): 3.6 min on 16 vCPUs (Intel Xeon).", "r²SCAN DFPT Γ-point phonons, permittivity and Born charges with their ground state (34 atoms, 25 k-points, further k-points of its own for the field's response): 4.2 min on 16 vCPUs (Intel Xeon).", "Together these used 2.1 vCPU-hours."]}}